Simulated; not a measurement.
{"formula": "Sr2ZrTaO6", "space_group": "C2/m", "property": "optical response and colour of a metal", "method": {"name": "r²SCAN", "program": "dft", "known_error": "In our tests on 21 metals, its reflectance near 633 nm missed the measured one by 4 percentage points in the median, but by 19 to 28 in copper, TiN and AuAl₂, and in an earlier test by 38 in VN."}, "notes": ["The spectrum is that of independent particles, without local fields or spin–orbit coupling. The free electrons' damping isn't calculated, but taken as 0.1 eV. The transitions between bands are smeared by 0.1 eV, and their lifetimes, which would smooth peaks and dips, are left out.", "A reflectance is a flat surface's at normal incidence, and the colour is that of its mirror reflection in daylight. They and ε are means over polarisations. The film is free-standing and has that mean ε, and the sunlight is AM1.5G. The sphere is far smaller than the wavelength, and a value for a range is a mean over photon energy. The dip is the lowest clear local minimum from 390 to 750 nm, and its place is only rough.", "The lowest plasmon is taken as the first energy at which ε₁ rises through zero with an ε₂ under 2, or under 5 if that zero is sharp. The strongest peak of energy loss can lie far higher."], "values": {"unscreened_plasma_energy_of_free_electrons_eV": 3.52, "least_unscreened_plasma_energy_over_polarisations_eV": 3.39, "polarisation_of_plasmon_and_onset": "none, as they are those of the mean ε", "lowest_plasmon_eV": 1.69, "interband_onset_eV": null, "width_of_clear_window_above_plasmon_eV": 3.56, "reflectance_percent": {"450 nm": 6, "550 nm": 3, "633 nm": 2, "650 nm": 1}, "permittivity_at_633_nm": {"ε1": 1.3, "ε2": 0.46}, "dip_in_reflectance": {"wavelength_nm": 660, "reflectance_percent": 1}, "interband_ε2": {"0.5 eV": 0.33, "0.75 eV": 0.09, "1 eV": 0.04, "1.25 eV": 0.03, "1.5 eV": 0.02, "2 eV": 0.33, "3 eV": 0.2, "5 eV": 0.38}, "colour_CIELAB": {"L*": 21, "a*": -4, "b*": -14, "C*": 15}, "sunlight_absorbed_by_an_opaque_piece_percent": 58, "daylight_through_a_10_nm_film_percent": 95, "width_of_hyperbolic_range_eV": 0.0, "absorption_of_a_small_sphere_in_water_um2_per_um3": {"400 to 700 nm": 3.2, "700 to 1350 nm": 37}, "mean_interband_ε2_from_800_to_2500_nm": 0.07}, "structure": {"cell": {"a": 9.946, "b": 5.759, "c": 5.79, "beta": 125.45}, "sites": [["Sr", "4i", 0.2494, 0, 0.7438], ["Zr", "2a", 0, 0, 0], ["Ta", "2d", 0, 0.5, 0.5], ["O", "4i", 0.2561, 0, 0.1942], ["O", "8j", 0.0329, 0.2551, 0.2891]], "relaxed_in": "r²SCAN", "starting_structure": "a calculated one from the Alexandria database"}, "ground_state": {"method": "r²SCAN", "program": "dft", "energy_above_hull_meV_per_atom": 47, "magnetic_order": "none"}, "notes_on_the_results": {"notes": ["The free electrons' plasma energy is 3.52 eV (3.6 along b, 3.6 along c and 3.4 perpendicular to the bc plane). With the transitions between bands, the lowest plasmon lies at 1.69 eV, where the mean ε₁ rises through zero and ε₂, with the free electrons' part, is 0.29.", "Up to 8 eV, the mean ε₂ of the transitions between bands has local peaks of 0.38 at 2.6 eV, 0.52 at 4.2 eV and 6.3 at 7.1 eV. It is already over 1 at 0.3 eV, the lowest energy that is looked at, so no onset is given. But it falls under 1 higher up. Counting only energies below 5 eV, it stays there longest from 0.37 eV, and that stretch ends at 5.25 eV. It stays under 1 from the plasmon up to 5.25 eV, which is a clear window of 3.56 eV.", "Between 0.5 and 5 eV, a small sphere of it in water absorbs with its most prominent peak at 1.30 eV, where its cross-section for each volume is 169 μm² per μm³ and ε is −3.6 + 0.62i for the polarisation that absorbs most. The sphere's plasmon needs ε₁ near −3.5 and a small ε₂.", "From 1.64 eV to 1.71 eV, ε₁ is negative for one polarisation and positive for another. But to count as hyperbolic it has to be larger in size than ε₂ in both, and no such range is 0.05 eV wide. Within that stretch it comes nearest at 1.67 eV, where ε is −0.31 + 0.31i along b and 0.21 + 0.26i perpendicular to the bc plane.", "The remaining notes are on the crystal's structure and ground state.", "The crystal's relaxation began in space group P-1 with 10 atoms in the primitive cell, and ended within 0.03 Å of the higher symmetry of space group C2/m."]}, "run_times": {"this_property": ["r²SCAN single point with independent-particle optics (10 atoms, 8×8×8 k-mesh, 63 empty bands): 34 min on 16 vCPUs (AMD EPYC)."]}}